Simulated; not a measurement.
{"reaction": "WCl5(NiPr2) → WCl5 + NiPr2", "what": "Loss of NiPr2 from pentachloro(diisopropylamido)tungsten as a radical, in the gas", "ligands": {"NiPr2": "diisopropylamido"}, "about": "Each species is calculated as one uncharged molecule in vacuum, in its lowest form found, whatever its form in a real solid, liquid or vapour. Molecules are chosen to fill series, and some have never been made.", "series": ["Loss of X from WCl5X as a radical, in the gas"], "method": {"program": "Our DFT code, in Gaussian basis sets, with all electrons and scalar relativity (X2C).", "structures": "Shapes, conformers and spins were searched with the learned potential OrbMol-v2. The lowest few of each spin were then relaxed in PBE0-D3(BJ), which also gave the harmonic vibrations. That used x2c-TZVPPall on C and H, and the energies' basis on other atoms.", "energies": "Single points on those structures, each with a search for lower electronic states, in x2c-TZVPPall (quadruple zeta from K on) with added diffuse functions, and with no counterpoise correction. Open shells are unrestricted, and so is a singlet where that lowers it. Each species has the spin that is lowest in ωB97M-V, which is the main method. ωB97M(2) is a double hybrid. Its second-order term can fail badly for a partly filled d shell, above all in the first row.", "CCSD(T)": "On restricted Hartree–Fock orbitals, in x2c-TZVPPall, plus MP2's change on going to x2c-QZVPPall with added diffuse functions. Hf to Hg instead have cc-pwCVTZ-PP and cc-pwCVQZ-PP, with core potentials. The valence is correlated, with any shells just under it, and the rest is frozen. It isn't extrapolated to a complete basis.", "ωB97M-V in PySCF": "A repeat in a second code, PySCF, on the same structures, in def2-TZVPPD, which has core potentials beyond Kr and otherwise no relativity.", "thermal_terms": "An ideal gas at 1 bar, of rigid rotors with PBE0-D3(BJ)'s unscaled harmonic vibrations. The entropy of modes under about 100 cm⁻¹ is damped by Grimme's formula. Only one conformer counts, so entropies and free energies of floppy molecules are rough. All the methods share these terms, and the spin–orbit shift.", "charges_and_bond_orders": "Intrinsic charges and spin populations come from our DFT code's own form of intrinsic atomic orbitals, and bond orders are Wiberg–Mayer indices in similar orbitals.", "spin_orbit_coupling": "Its shift is that of self-consistent two-component PBE0, in a triple-zeta basis with spin–orbit core potentials on heavy atoms. A light degenerate radical has its first-order lowering instead, and a free F, Cl or Br atom has its hydride's shift plus that lowering (an atom's from our DFT code's built-in PBE atom)."}, "check_against_measurements": "This reaction counts as unchecked, as the check had too few cases like it. On 30 measured transition metals' bond enthalpies (nearly all to F, Cl or methyl, and none of them to Zr or Hf), ωB97M-V is off by a mean of 18 kJ/mol (4.8%), and passes the marks that were set beforehand.", "check_of_the_search": "Of 139 random reactions that were searched again, with 2.5 times the effort and other random starts, 0 of 263 species and 2 of 32 saddles came out over 4 kJ/mol lower. The largest fall in a barrier was 41 kJ/mol (13%). The reaction enthalpies moved by a mean of 0.1 kJ/mol (0.04%). That leaves out 1 whose repeat hadn't ended.", "doubts": ["WCl5 has a degenerate ground state, whose spin–orbit lowering (about 13 kJ/mol to first order) is treated only roughly, and may be missed in part or wholly. Every method shares that error.", "Some of these results are doubtful; see the notes after them."], "products_less_reactants": {"enthalpy_at_298_K_kJ_per_mol": {"ωB97M-V": 155.2, "PBE0-D3(BJ)": 169.5, "r²SCAN-D4": 178.2, "ωB97M(2)": 199.4, "CCSD(T)": 196.3, "ωB97M-V in PySCF": 157.0}, "agreement": "The 6 values agree on its sign. They span 44 kJ/mol, or 29% of ωB97M-V's.", "its_parts_kJ_per_mol": {"ωB97M-V electronic energy": 177.4, "spin–orbit shift": -9.1, "PBE0-D3(BJ) zero-point energy": -15.3, "heating to 298 K": 2.2}, "PBE0-D3(BJ)_entropy_at_298_K_J_per_mol_K": 219, "ωB97M-V_Gibbs_energy_at_1_bar_kJ_per_mol": {"298 K": 90, "500 K": 46, "700 K": 4}, "D3(BJ)_dispersion's_part_of_PBE0's_value_kJ_per_mol": 44.5}, "the_broken_bond_in_PBE0-D3(BJ)": {"ligand": "NiPr2", "distances_Å": {"W–N": 1.936}, "bond_order": 1.16, "relaxed_force_constant_N_per_m": 360, "ligand's_intrinsic_charge_e": 0.07, "ligand's_Bader_charge_e": -0.13, "electronic_energy_to_part_the_unrelaxed_fragments_kJ_per_mol": 357, "their_relaxation_afterwards_kJ_per_mol": {"the rest": -120, "the ligand": -45}}, "ceilings_on_the_rate": {"method": "A rough ceiling, as no path was searched: the equilibrium constant, times the rate at which the two products would rejoin if every collision of hard spheres 5 Å across did so, and at most kT/h. A barrier to rejoining, a change of spin or the need to line up makes the real rate lower, perhaps by powers of ten. It's the forward rate alone, in the high-pressure limit, so a small molecule at a reactor's pressure can be far slower, and a surface far faster. The rates aren't checked against measurements, and an error of 10 kJ/mol changes one 8-fold at 300 °C. The methods share their entropies, whose error can be tenfold too, and isn't in the spread.", "200 °C": {"log10_of_the_rate_per_s": {"ωB97M-V": 3.9, "PBE0-D3(BJ)": 2.3, "r²SCAN-D4": 1.4, "ωB97M(2)": -1.0, "CCSD(T)": -0.6}, "spread_across_methods_in_powers_of_ten": 4.9, "in_ωB97M-V": {"set_by": "the products' parting", "ΔH_kJ_per_mol": 153, "log10_of_the_prefactor_of_exp(−ΔH/RT)_per_s": 20.8}}, "300 °C": {"log10_of_the_rate_per_s": {"ωB97M-V": 6.8, "PBE0-D3(BJ)": 5.5, "r²SCAN-D4": 4.7, "ωB97M(2)": 2.8, "CCSD(T)": 3.1}, "spread_across_methods_in_powers_of_ten": 4.0, "in_ωB97M-V": {"set_by": "the products' parting", "ΔH_kJ_per_mol": 152, "log10_of_the_prefactor_of_exp(−ΔH/RT)_per_s": 20.7}}, "400 °C": {"log10_of_the_rate_per_s": {"ωB97M-V": 8.8, "PBE0-D3(BJ)": 7.7, "r²SCAN-D4": 7.1, "ωB97M(2)": 5.4, "CCSD(T)": 5.6}, "spread_across_methods_in_powers_of_ten": 3.4, "in_ωB97M-V": {"set_by": "the products' parting", "ΔH_kJ_per_mol": 151, "log10_of_the_prefactor_of_exp(−ΔH/RT)_per_s": 20.6}}}, "species": [{"species": "WCl5(NiPr2)", "name": "pentachloro(diisopropylamido)tungsten", "formula": "C6H14Cl5NW", "spin": "singlet", "starts_relaxed": {"by the learned potential": 32, "by DFT, until clearly higher": 2}, "in_PBE0-D3(BJ)": {"bonds_to_the_centre": [{"ligand": "Cl", "count": 1, "distances_Å": {"W–Cl": 2.337}, "bond_order": 0.81, "relaxed_force_constant_N_per_m": 190, "ligand's_intrinsic_charge_e": -0.34}, {"ligand": "Cl", "count": 4, "distances_Å": {"W–Cl": 2.301}, "bond_order": 0.88, "relaxed_force_constant_N_per_m": 197, "ligand's_intrinsic_charge_e": -0.28}, {"ligand": "NiPr2", "count": 1, "distances_Å": {"W–N": 1.936}, "bond_order": 1.16, "relaxed_force_constant_N_per_m": 360, "ligand's_intrinsic_charge_e": 0.07}], "angles_degrees": {"Cl–W–Cl": [88, 89, 90, 176, 178], "Cl–W–N": [91, 92, 180]}, "centre's_charge_e": {"intrinsic": 1.41, "Bader": 2.62}, "dipole_moment_D": 6.28, "highest_filled_level_eV": -7.88, "orbital_gap_eV": 3.45, "zero_point_energy_kJ_per_mol": 534.9, "entropy_at_298_K_J_per_mol_K": 577, "strongest_harmonic_infrared_bands_[cm⁻¹,km/mol]": [[322, 71], [352, 191], [357, 116], [856, 90], [940, 48]], "atoms_Å": "W 0.000 0.000 0.000; Cl -2.152 0.335 -0.847; Cl -0.965 -1.131 1.757; Cl -0.206 1.976 1.176; Cl 0.122 -1.964 -1.207; Cl 0.799 1.156 -1.822; C 3.713 -1.821 0.183; C 2.909 -0.595 -0.215; C 3.808 0.610 -0.486; N 1.783 -0.278 0.702; C 2.039 -0.176 2.162; C 2.164 -1.541 2.837; C 3.188 0.745 2.534; H 4.351 -1.641 1.047; H 3.071 -2.677 0.382; H 4.363 -2.075 -0.657; H 2.430 -0.841 -1.159; H 4.543 0.765 0.300; H 4.345 0.428 -1.418; H 3.227 1.522 -0.613; H 1.141 0.285 2.564; H 1.962 -1.412 3.901; H 3.160 -1.965 2.734; H 1.435 -2.249 2.446; H 3.147 0.904 3.613; H 4.161 0.313 2.304; H 3.101 1.715 2.048"}}, {"species": "WCl5", "name": "tungsten pentachloride", "formula": "Cl5W", "spin": "doublet", "⟨S²⟩_in_ωB97M-V": 0.755, "starts_relaxed": {"by the learned potential": 16, "by DFT, until clearly higher": 6}, "in_PBE0-D3(BJ)": {"bonds_to_the_centre": [{"ligand": "Cl", "count": 2, "distances_Å": {"W–Cl": 2.3}, "bond_order": 0.88, "relaxed_force_constant_N_per_m": 226, "ligand's_intrinsic_charge_e": -0.32}, {"ligand": "Cl", "count": 2, "distances_Å": {"W–Cl": 2.233}, "bond_order": 1.04, "relaxed_force_constant_N_per_m": 250, "ligand's_intrinsic_charge_e": -0.21}, {"ligand": "Cl", "count": 1, "distances_Å": {"W–Cl": 2.219}, "bond_order": 1.07, "relaxed_force_constant_N_per_m": 264, "ligand's_intrinsic_charge_e": -0.18}], "angles_degrees": {"Cl–W–Cl": [89, 91, 116, 122, 177]}, "centre's_charge_e": {"intrinsic": 1.24, "Bader": 2.3}, "centre's_intrinsic_spin_population": 0.86, "dipole_moment_D": 0.67, "highest_filled_level_eV": -6.97, "orbital_gap_eV": 2.32, "zero_point_energy_kJ_per_mol": 17.0, "entropy_at_298_K_J_per_mol_K": 407, "strongest_harmonic_infrared_bands_[cm⁻¹,km/mol]": [[120, 22], [369, 156], [397, 149], [417, 9], [426, 81]], "atoms_Å": "W 0.000 0.000 0.000; Cl 0.737 0.326 -2.154; Cl -2.106 0.159 -0.725; Cl -0.787 -0.233 2.148; Cl 1.057 -1.947 0.122; Cl 0.979 1.917 0.596"}}, {"species": "NiPr2", "name": "diisopropylaminyl radical", "formula": "C6H14N", "smiles": "CC(C)[N]C(C)C", "spin": "doublet", "⟨S²⟩_in_ωB97M-V": 0.754}], "notes_on_the_results": {"doubts": ["ωB97M-V's reaction energy is 41 kJ/mol below CCSD(T)'s 219 (both electronic), so the main value is unsure."]}, "run_times": ["search over shapes, conformers and spins, with the learned potential OrbMol-v2, 3 runs (6 to 27 atoms): 15 to 325 s each on 4 vCPUs (AMD EPYC).", "PBE0-D3(BJ) relaxations and vibrations, in our DFT code (27 atoms): 2,130 s on 16 vCPUs (Intel Xeon).", "single points in four functionals, with PBE0's charges and bond orders, in our DFT code (27 atoms): 525 s on 16 vCPUs (AMD EPYC).", "PBE0-D3(BJ) relaxations and vibrations, in our DFT code (6 atoms): 1,772 s on 4 vCPUs (AMD EPYC).", "single points in four functionals, with PBE0's charges and bond orders, in our DFT code (6 atoms): 186 s on 4 vCPUs (AMD EPYC).", "PBE0-D3(BJ) relaxations and vibrations, in our DFT code (21 atoms): 71 s on 8 vCPUs (AMD EPYC).", "single points in four functionals, with PBE0's charges and bond orders, in our DFT code (21 atoms): 65 s on 8 vCPUs (AMD EPYC).", "PBE0 single points without and with spin–orbit coupling, in our DFT code (27 atoms): 47 s on 16 vCPUs (AMD EPYC).", "CCSD(T) in a triple-zeta basis, and MP2 in a quadruple-zeta one, in our DFT code (27 atoms): 116 s on one H200.", "PBE0 single points without and with spin–orbit coupling, in our DFT code (6 atoms): 89 s on 4 vCPUs (AMD EPYC).", "CCSD(T) in a triple-zeta basis, and MP2 in a quadruple-zeta one, in our DFT code (6 atoms): 639 s on 16 vCPUs (AMD EPYC).", "PBE0 single points without and with spin–orbit coupling, in our DFT code (21 atoms): 93 s on 8 vCPUs (AMD EPYC).", "CCSD(T) in a triple-zeta basis, and MP2 in a quadruple-zeta one, in our DFT code, in which at least one calculation stopped for want of memory (21 atoms): 104 s on 16 vCPUs (AMD EPYC).", "CCSD(T) in a triple-zeta basis, and MP2 in a quadruple-zeta one, in our DFT code (21 atoms): 586 s on 32 vCPUs (AMD EPYC).", "PBE0-D3(BJ) single points of the two unrelaxed fragments, in our DFT code (6 atoms): 37 s on 8 vCPUs (AMD EPYC)."]}